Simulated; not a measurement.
{"formula": "CsFe2P5O16", "space_group": "Pc", "property": "altermagnetism and spin splitting", "method": {"name": "r²SCAN+U (U = 2.5 eV on Fe)", "program": "dft", "known_error": "Its classing of a given order agreed with a second analysis for all 137 antiferromagnets in our tests, and r²SCAN overstated the largest splitting by 40% in the one metal that we set against photoemission (Yang et al., arXiv:2405.12575)."}, "notes": ["The remaining notes are on the crystal's structure and ground state.", "In our tests on oxides, the gap in r²SCAN with a U missed measured ones by 0.5 eV on average, and was about as often too wide as too narrow.", "r²SCAN+U can choose the wrong magnetic order, or give one to a crystal that really has none."], "structure": {"cell": {"a": 7.554, "b": 9.416, "c": 10.333, "beta": 112.08}, "sites": [["Cs", "2a", -0.0084, 0.1975, -0.0045], ["Fe", "2a", 0.0561, 0.3694, 0.5995], ["Fe", "2a", 0.6128, 0.1407, 0.2069], ["P", "2a", 0.3734, 0.14, 0.6115], ["P", "2a", 0.4198, 0.2962, 0.8662], ["P", "2a", 0.4727, 0.4581, 0.2278], ["P", "2a", 0.7065, 0.1268, 0.5404], ["P", "2a", 0.8663, 0.4171, 0.2661], ["O", "2a", 0.1776, 0.2009, 0.5453], ["O", "2a", 0.2061, 0.3, 0.8038], ["O", "2a", 0.3029, 0.4807, 0.6142], ["O", "2a", 0.3783, 0.0178, 0.1357], ["O", "2a", 0.471, 0.3028, 0.2586], ["O", "2a", 0.4929, 0.2148, 0.7586], ["O", "2a", 0.4933, 0.1815, 0.5218], ["O", "2a", 0.5056, 0.4524, 0.8684], ["O", "2a", 0.5157, 0.2331, 0.0063], ["O", "2a", 0.6584, 0.4939, 0.1971], ["O", "2a", 0.6886, 0.0679, 0.3994], ["O", "2a", 0.7564, 0.0116, 0.6515], ["O", "2a", 0.8375, 0.2581, 0.2488], ["O", "2a", 0.8334, 0.2555, 0.5871], ["O", "2a", 0.9446, 0.4632, 0.4172], ["O", "2a", 0.9776, 0.4682, 0.1813]], "relaxed_in": "r²SCAN+U (U = 2.5 eV on Fe)", "starting_structure": "a calculated one from the Materials Project"}, "values": {"is_altermagnet": true, "largest_spin_moment_within_a_sphere_μB": 4.05, "wave_type": "d", "mean_splitting_in_the_top_1_eV_of_filled_states_eV": 0.011, "mean_splitting_in_the_bottom_1_eV_of_empty_states_eV": 0.0, "largest_splitting_in_those_filled_states_eV": 0.058, "is_clearly_below_other_sorts_of_order": true, "best_other_order_less_best_altermagnet_meV_per_magnetic_atom": 1.5}, "ground_state": {"method": "r²SCAN+U", "program": "dft", "energy_above_hull_meV_per_atom": 0, "magnetic_order": "antiferromagnetic"}, "notes_on_the_results": {"notes": ["In the calculated order, spins are parallel out to 4.70 Å, and opposed in all of the Fe1–Fe1 pairs at 5.72 Å and in all of the Fe2–Fe2 pairs at 5.81 Å. An element's sites are numbered as they come in the structure. The real crystal's pattern can be another.", "It is an altermagnet, of d-wave type. No translation or inversion takes one spin's atoms to the other's, but a glide reflection does. So the two spins' bands are split, with a sign that changes across two surfaces through Γ. Of the orders that were searched, the best that isn't an altermagnet lies 1.5 meV per Fe higher. An order that alternates from cell to cell is no altermagnet. For each of the 7 distinct ways to double the cell, the one that is most like this order was also run, with no atom moved from this order's own relaxed structure. The lowest of those, which alternates across the (100) planes, lies 1.9 meV per Fe higher. The energy that is given for the best other order counts the lowest of the doubled cells too.", "The splittings leave out spin–orbit coupling, and are between each band and the same band of the other spin at its k-point. A mean splitting is over a mesh of 251 k-points that is skewed to keep off the planes where symmetry allows no splitting. The largest splitting found in the top 1 eV of the filled states is 0.058 eV, between −0.12 and −0.07 eV from the valence top, at a point near k = (0.2, 0.22, −0.29). Bands are paired in order of energy, which understates a splitting where they cross. Here k is in the reciprocal axes of the conventional cell."]}, "run_times": {"this_property": ["r²SCAN+U single point with band energies (48 atoms, 60 k-points, bands at 125 k-points, spin-polarised): 5.1 min on 16 vCPUs (AMD EPYC).", "r²SCAN+U single point, 8 runs (spin-polarised): from 82 s to 2.9 min (both of those: 96 atoms, 24 k-points) on 16 vCPUs (AMD EPYC), summing to 15 min.", "Together these used 5.5 vCPU-hours."]}}